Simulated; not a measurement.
{"formula": "Ti2CuAs3", "space_group": "P-4m2", "property": "relaxed structure and formation energy", "method": {"name": "r²SCAN", "program": "dft", "known_error": "On compounds other than oxides and halides in our tests, it missed measured formation enthalpies by 0.06 eV per atom and volumes by 1.6% on average. Its competing phases and elements may have used any of our builds. Put on one zero, their energies agreed within 0.13 meV per atom in nine of ten, but about one magnetic run in fifty ended in another state."}, "notes": ["A learned potential took the relaxation's first steps, and DFT finished it. No distortion of lower symmetry was looked for, except any that an order of spins or orbitals brings, so the crystal may be unstable against one.", "The hull is built from a list of measured and predicted phases of these elements, in the same method. Most of those were relaxed by a learned potential and then loosely by DFT, which in a few left the potential's cell as it was.", "In our tests the cohesive energies of 22 transition metals missed by 0.4 eV per atom on average, and a compound carries its elements' errors in proportion.", "The states at the Fermi level are averaged over about 0.1 eV.", "A label such as As1 counts that element's sites, in the structure's order.", "The formation energy is relative to ω-Ti (lower in r²SCAN than its usual form), fcc Cu and black As (not its usual form).", "Our list of phases has no other structure of this formula, so none was compared."], "structure": {"cell": {"a": 3.534, "c": 7.728}, "sites": [["Ti", "2g", 0, 0.5, 0.2734], ["Cu", "1a", 0, 0, 0], ["As", "1b", 0.5, 0.5, 0], ["As", "2g", 0, 0.5, 0.6288]], "relaxed_in": "r²SCAN", "before_relaxation": {"source": "a guess, made by putting other elements into a known structure and scaling its cell", "space_group": "P-4m2", "cell": {"a": 3.582, "c": 7.782}, "sites": [["Ti", "2g", 0, 0.5, 0.2626], ["Cu", "1a", 0, 0, 0], ["As", "1b", 0.5, 0.5, 0], ["As", "2g", 0, 0.5, 0.6251]]}}, "values": {"formation_energy_eV_per_atom": -0.609, "energy_above_hull_meV_per_atom": 100, "cohesive_energy_eV_per_atom": 4.25, "band_gap_eV": 0.0, "states_at_fermi_level_per_eV_per_atom": 0.52, "unenhanced_sommerfeld_coefficient_mJ_per_K2_per_mol_of_atoms": 1.22, "density_g_per_cm3": 6.61, "volume_Å3_per_atom": 16.08, "magnetic_order": "none", "dimensions_of_bonding": 3, "is_polar": false, "nearest_neighbours_Å": {"Cu–As": 2.5, "Ti–As": 2.61}, "neighbours": {"Ti": "7 As (4 at 2.61 and 3 at 2.75 Å) and 2 Cu at 2.75 Å", "Cu": "4 As at 2.50 Å and 4 Ti at 2.75 Å [4 more As at 3.37 Å]", "As1": "4 Cu at 2.50 Å and 4 Ti at 2.75 Å", "As2": "5 Ti (4 at 2.61 and 1 at 2.75 Å)"}, "shortest_distances_of_other_pairs_Å": {"Ti–Ti": 3.53, "Cu–Cu": 3.53}, "lowest_mixture_of_other_formulas": [{"formula": "TiAs", "space_group": "P6_3/mmc", "share_of_atoms": 0.667, "formation_energy_eV_per_atom": -1.06, "structure_is_from": "the Materials Project"}, {"formula": "CuAs10", "space_group": "P-1", "share_of_atoms": 0.183, "formation_energy_eV_per_atom": -0.011, "structure_is_by_analogy": true}, {"formula": "Cu", "share_of_atoms": 0.15}], "energy_above_that_mixture_meV_per_atom": 100}, "notes_on_the_results": {"notes": ["Through its 7 As, Ti shares faces with 2 Ti, edges with 6 Ti and 2 Cu, and corners with 8 Ti and 4 Cu. Through its 4 As, Cu shares edges with 4 Ti and 4 Cu, and corners with 8 Ti and 4 Cu (Cu–As–Cu 180°).", "No lower state came from starting with parallel or opposed spins."]}, "run_times": {"relaxation_and_ground_state": ["The learned potential PET-MAD, first guess at the structure, which DFT may not use (6 atoms): 15 s on 4 vCPUs (AMD EPYC).", "r²SCAN single point, 12 runs: from 8 s (6 atoms, 300 k-points, light settings) to 28 s (12 atoms, 150 k-points, spin-polarised, light settings) on 4 vCPUs (AMD EPYC), summing to 3.0 min.", "r²SCAN single point (12 atoms, 192 k-points, spin-polarised, light settings): 15 s on 16 vCPUs (AMD EPYC).", "r²SCAN relaxation (6 atoms, 384 k-points, 5 steps): 15 s on 4 vCPUs (AMD EPYC).", "r²SCAN single point with band energies (6 atoms, 486 k-points, bands at 214 k-points): 19 s on 4 vCPUs (AMD EPYC).", "Together these used 19 vCPU-minutes."]}}